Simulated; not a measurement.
{"property": "adsorption energy", "adsorbate": "C2H6", "adsorbate_name": "ethane", "adsorbate_formula": "C2H6", "surface": "bare bixbyite In₂O₃(111)", "series": ["Adsorption of ethyl compounds, EtX, on bare bixbyite In₂O₃(111), changing the head group X", "Adsorption of C2H6 on bare oxides, changing the oxide", "Adsorption of C2H6 on bixbyite In₂O₃(111), changing how the surface is ended"], "definition": "The energy of the slab with one adsorbate, less those of the relaxed clean slab and the free adsorbate, so that a negative one means binding. It has no zero-point, thermal or spin–orbit term.", "method": "Plane-wave PAW DFT, with a dipole correction and Gaussian smearing of 0.01 eV, extrapolated to none. r²SCAN+rVV10 relaxed the slabs at a cutoff of 570 eV with the Γ point. rev-vdW-DF2, RPBE-D3, HSE06-D3 and ωB97M-V are self-consistent single points on those structures, at 510 eV (570 for ωB97M-V). D3 is the dftd3 library's, with zero damping for RPBE and Becke–Johnson damping for HSE06. The free adsorbate is in a box, at Γ. The DFT code's cutoffs are the middle of a smooth edge, and its single points have its search for lower electronic states. The slab's runs have no spin, and that with the adsorbate was tested for a magnetic state.", "slab": "The slab was cut from the bulk crystal, with 3 trilayers, of which the lowest is held. Its back is bare and relaxed. Its cell has 72 O and 48 In, and one adsorbate on one side, which is 0.56 per nm².", "search": "The learned potential PET-MAD with D3 proposed poses from 80 starts and 48 further moves. DFT took a few steps in 10 trials, and went on to relax 4. The search was for the whole molecule, and didn't look for its reactions, whose products may lie much lower. Starts were put in contact, so a barrier may lie between the gas and a structure here.", "known_errors": "Against 25 measured energies of small molecules on bare MgO, TiO₂ and ZnO, r²SCAN+rVV10 passed our check. It missed them by 0.12 eV on average (20% of their mean), always binding too strongly, and changes between like cases by 0.08 eV (23%). The other methods' errors in the energies were 9% in rev-vdW-DF2, 17% in RPBE-D3, 24% in HSE06-D3 and 19% in ωB97M-V. In 76 adsorptions of molecules on silicon and, less often, its oxide and nitride, mostly weak ones, the mean differences from our values corrected to CCSD(T) were 8% (0.05 eV) for r²SCAN+rVV10, 10% for rev-vdW-DF2, 12% for ωB97M-V, 15% for RPBE-D3 and 17% for HSE06-D3. In 70 random cases, two searches that were at least as thorough as this one differed by over 0.05 eV in five (by up to 1.2 eV, or about 50%), and in a sixth only one of them found a minimum with the molecule whole. So a lower structure is missed in a few per cent or more. In 25 cases, 1.3 to 2 times the area moved the energy by 0.02 eV on average (1%), and 0.19 at most. In 27 cases on nine crystalline faces, a slab half as thick again moved it by 0.01 eV on average (1%) and 0.08 at most, but on rutile TiO₂(110) the thickness moved it by up to 0.3 eV (12%).", "adsorption_energy_eV": {"r²SCAN+rVV10": -0.44, "rev-vdW-DF2": -0.3, "RPBE-D3": -0.3, "HSE06-D3": -0.43, "ωB97M-V": -0.44}, "agreement": "The 5 functionals agree on the sign. They span 0.14 eV, or 32% of r²SCAN+rVV10's value.", "in_r²SCAN+rVV10": {"geometry": {"about": "A bond here is a distance within 0.4 Å of the sum of two covalent radii, or 0.3 Å with H.", "binding": "No atom of it is within bonding distance of the surface, and it has no ordinary hydrogen bond.", "pair_that_comes_nearest_to_a_bond_ang": {"adsorbate H to surface In": 2.65}, "height_of_its_lowest_C_over_the_outermost_O_ang": 1.61, "its_most_changed_bonds_free_and_adsorbed_ang": {"C–H": [[1.091, 1.098], [1.091, 1.096], [1.091, 1.095], [1.091, 1.092]], "C–C": [[1.522, 1.521]]}, "largest_move_in_the_slab_but_for_H_ang": {"In": 0.02}, "shortest_distance_to_its_periodic_images_ang": 11.29}, "parts_of_the_energy_eV": {"straining_the_slab": 0.0, "straining_the_adsorbate": 0.01, "joining_the_two_in_those_shapes": -0.45}, "rVV10's_term_within_the_whole_eV": -0.22, "bader_charges_e": {"net_on_the_adsorbate's_atoms": 0.01}, "dipole_of_the_free_adsorbate_debye": 0.0, "shift_of_the_vacuum_level_on_adsorption_eV": -0.2, "structure": {"about": "In Å, from the slab's nearest atom, with z along the outward normal.", "cell_ang": [[14.324, 0.0, 0.0], [-7.162, 12.405, 0.0], [0.0, 0.0, 29.0]], "adsorbate": ["C 1.98 -2.31 2.84", "C 1.96 -0.81 2.57", "H 1.13 -2.82 2.37", "H 1.91 -2.52 3.91", "H 2.91 -2.78 2.49", "H 1.03 -0.34 2.88", "H 2.09 -0.61 1.50", "H 2.77 -0.29 3.08"], "nearest_atoms_of_the_slab": ["In 0.00 0.00 0.00", "O 0.34 -4.51 0.49", "O 1.86 0.61 -0.90", "In 3.94 0.19 -0.37", "In 2.10 -3.41 -0.13", "O 3.77 -4.50 0.46", "O 3.80 -1.90 -0.42", "O 0.58 -1.99 -0.64", "O 0.24 1.87 0.96", "In -1.27 -3.15 0.10", "O 3.82 2.11 0.46", "O -1.71 -1.17 0.60", "In 1.86 2.76 -0.14", "In 5.37 -3.44 -0.38"]}}, "orbital_levels_from_the_vacuum_eV": {"about": "A thin slab's edges differ from a thick crystal's, and may be those of either face. An empty level within 1.2 eV of the vacuum is left out.", "r²SCAN+rVV10": {"clean_slab_over_the_whole_zone": {"highest_filled": -6.5, "lowest_empty": -5.09}, "free_adsorbate": {"highest_filled": -8.42}, "with_the_adsorbate_on_the_mesh": {"highest_filled": -6.31, "lowest_empty": -4.88, "shares_of_those_on_the_adsorbate": [0.0, 0.01]}}, "HSE06": {"clean_slab_over_the_whole_zone": {"highest_filled": -7.18, "lowest_empty": -4.79}, "free_adsorbate": {"highest_filled": -9.18}, "with_the_adsorbate_on_the_mesh": {"highest_filled": -7.01, "lowest_empty": -4.59, "shares_of_those_on_the_adsorbate": [0.0, 0.01]}}}, "runs_below": "They are those on the slab with its adsorbate, and any that ran out of memory. The references' had like inputs, and are left out with their warnings. The first steps were stopped after six on purpose, which the DFT code can call a failure.", "run_times": ["search for poses with the learned potential PET-MAD-S 1.6.0 and D3 (128 atoms): 1,109 s on 16 vCPUs (Intel Xeon).", "r²SCAN+rVV10 first steps from several poses in the DFT code, 3 runs (128 atoms): 569 to 1,108 s each on 8 vCPUs (AMD EPYC, Intel Xeon).", "r²SCAN+rVV10 relaxation, 4 runs (128 atoms): 34 to 584 s each on 8 vCPUs (AMD EPYC, Intel Xeon).", "r²SCAN+rVV10 single point, 2 runs (128 atoms): 219 to 430 s each on 16 vCPUs (Intel Xeon).", "rev-vdW-DF2 and RPBE single points (128 atoms): 93 s on 8 vCPUs (AMD EPYC).", "HSE06 single point (128 atoms): 682 s on 8 vCPUs (AMD EPYC).", "run in the DFT code that needed more memory: 1,177 s on 8 vCPUs (Intel Xeon).", "ωB97M-V single point (128 atoms): 1,406 s on 16 vCPUs (Intel Xeon)."]}